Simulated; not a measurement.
{"formula": "Eu6UO12", "space_group": "R-3", "property": "Bader charges", "method": {"name": "r²SCAN, with Bader's analysis of the density", "program": "our DFT code", "known_error": "In our tests on over 100 crystals, our DFT code's and VASP's mean charges of an element differed by 0.01 e in the median, and by about 0.3 e at most, in perchlorates, where our DFT code's match a calculation with all the electrons."}, "notes": ["Sites are numbered by element in the order of the structure's list, and are given only where an element's atoms differ by 0.05 e or more.", "A Bader charge is not an oxidation state: in a salt it's usually smaller, and in an alloy it also counts how the atoms share the space.", "Our own script averages the atoms' charges, and gives any maximum of the density on a bond between two like atoms of a non-metal or metalloid to those atoms.", "The values leave out spin–orbit coupling.", "The remaining notes are on the crystal's structure and ground state.", "r²SCAN puts Eu's filled 4f levels too high, which narrows the gap of a compound of divalent Eu or closes it, and its volume can be 5% too small. It also binds trivalent Eu too weakly, by about 0.6 eV for each Eu atom beyond its usual error, in our test against measurement.", "Beside the open 4f shell of trivalent Ce, Eu or Yb, the gap in r²SCAN usually opens at the 4f levels, and was 4 to 8 times too narrow in our tests on five oxides.", "r²SCAN can choose the wrong magnetic order, or give one to a crystal that really has none."], "caution": "The crystal's structure or ground state is in some doubt; see the notes after the results.", "structure": {"cell": {"a": 10.09, "c": 9.611}, "sites": [["Eu", "18f", 0.043, 0.2539, 0.6472], ["U", "3a", 0, 0, 0], ["O", "18f", 0.0317, 0.2235, 0.3998], ["O", "18f", 0.0412, 0.1955, 0.8907]], "relaxed_in": "r²SCAN", "starting_structure": "a guess, made by putting other elements into another crystal's structure, and relaxing or resizing it with learned potentials"}, "values": {"mean_charges_e": {"Eu": 2.06, "U": 2.95, "O": -1.28}, "charges_of_unlike_sites_e": {"O1": -1.32, "O2": -1.24}, "mean_basin_volumes_Å3": {"Eu": 15.4, "U": 14.5, "O": 14.6}}, "ground_state": {"method": "r²SCAN", "program": "our DFT code", "energy_above_hull_meV_per_atom": 0, "magnetic_order": "ferromagnetic"}, "notes_on_the_results": {"notes": ["The remaining notes are on the crystal's structure and ground state.", "Its Eu has a moment of about 6 μB, which marks it as trivalent, or nearly so. The real trivalent ion has no moment in its ground state, since its orbital moment, which is left out here, cancels its spin. r²SCAN also puts its one empty majority-spin 4f level at or just above the Fermi level, which closes any real gap or makes it far too narrow."]}, "run_times": {"this_property": ["Our DFT code, r²SCAN single point with Bader charges (19 atoms, 196 k-points, spin-polarised): 2.1 min on 16 vCPUs (Intel Xeon)."]}}